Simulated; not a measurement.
{"formula": "Fe2MnSi", "space_group": "Fm-3m", "property": "relaxed structure and ground state", "method": {"name": "vdW-DF2", "program": "VASP 6.6.1", "in_general": "The crystal is relaxed with density functional theory in VASP, a plane-wave PAW code, using vdW-DF2, a nonlocal van der Waals functional, with spin. DFT starts from a learned potential's guess (PET-MAD or PET-OMat) where that lies near the starting structure, and from the starting structure too where the guess goes far. A few collinear magnetic orders are tried wherever a moment survives, and the relaxation keeps the starting symmetry unless such an order lowers it. All this is at 0 K, for perfectly ordered crystals, without zero-point energy, spin–orbit coupling or a Hubbard U. VASP gives the energies, forces and stresses, and our own optimiser moves the atoms and the cell, with the stress corrected for the finite cutoff.", "caveats": ["This functional's exchange is a GGA's, which makes a magnetic insulator's gap far too narrow, or closes it. In our test rev-vdW-DF2 gave NiCl₂ 1.0 eV, where HSE06 gave 4.2."]}, "notes": ["This functional's exchange is a GGA's, which makes a magnetic insulator's gap far too narrow, or closes it. In our test rev-vdW-DF2 gave NiCl₂ 1.0 eV, where HSE06 gave 4.2."], "values": {"volume_Å3_per_atom": 11.55, "density_g_per_cm3": 7.0, "formation_energy_eV_per_atom": -0.148, "band_gap_eV": 0.0, "magnetic_order": "antiferromagnetic", "net_spin_moment_μB_per_formula_unit": 0.0, "largest_atomic_spin_moment_μB": 2.47}, "structure": {"cell": {"a": 5.696}, "sites": [["Fe", "8c", 0.25, 0.25, 0.25], ["Mn", "4a", 0, 0, 0], ["Si", "4b", 0.5, 0.5, 0.5]], "relaxed_in": "vdW-DF2", "starting_structure": "a calculated one from the Materials Project", "before_relaxation": {"space_group": "Fm-3m", "cell": {"a": 5.547}, "sites": [["Fe", "8c", 0.25, 0.25, 0.25], ["Mn", "4a", 0, 0, 0], ["Si", "4b", 0.5, 0.5, 0.5]]}}, "notes_on_the_results": {"notes": ["Relaxed Fe₂MnSi: space group Fm-3m, 4 atoms in the primitive cell, 11.55 Å³ per atom, 7.00 g/cm³", "Neighbours: Fe has 4 Mn at 2.47 Å, 4 Si at 2.47 Å and 6 Fe at 2.85 Å. Mn has 8 Fe at 2.47 Å and 6 Si at 2.85 Å. Si has 8 Fe at 2.47 Å and 6 Mn at 2.85 Å.", "Formation energy: −0.148 eV per atom, from ferromagnetic bcc Fe (space group Im-3m), antiferromagnetic γ-Mn (space group I4/mmm, not its usual form) and Si (space group Fd-3m).", "Magnetism: antiferromagnetic, with no net moment. Spins are opposed in 1/4 of the Fe–Mn pairs at 2.47 Å and in half of the Fe–Fe pairs at 2.85 Å. The moments within atomic spheres, whose radii are about 0.4 of each atom's shortest bond and so grow with it, are Fe ±0.65, Mn ±2.47 μB.", "This is the lowest state found from 13 collinear starts. On the structure relaxed from parallel spins, rougher runs with fewer k-points give the states these energies in meV per Fe or Mn atom, by the share of Mn–Mn pairs that are opposed: this order (half at 4.02 Å), −10.0; parallel, 0; 2/3 at 4.02 Å, +25; no moments, +309. With each relaxed and with the full k-points, this state lies 14.1 meV per Fe or Mn atom below parallel spins. The list leaves out further states, from +34 up.", "This order strains the crystal by up to 0.2% and shifts atoms by up to 0.03 Å, which is averaged out in the structure above.", "Band gap (vdW-DF2): none, so it is a metal. The density of states at the Fermi level, averaged over about 0.1 eV, is 0.80 per eV per atom."]}, "run_times": {"this_calculation": ["VASP, vdW-DF2 single point, 19 runs: from 22 s (4 atoms, 5×5×5 k-mesh, spin-polarised, light settings) to 15 min (8 atoms, 256 k-points, spin-polarised, light settings) on 16 vCPUs, summing to 75 min.", "The learned potential PET-OMat, finite-difference Hessian to precondition DFT's relaxation, 6 runs: from 7 s (4 atoms) to 8 s (8 atoms) on 4 vCPUs (Intel Xeon), summing to 47 s.", "VASP, vdW-DF2 relaxation, 7 runs (spin-polarised): from 1.8 min (4 atoms, 432 k-points, 3 steps) to 17 min (8 atoms, 245 k-points, 8 steps) on 16 vCPUs, summing to 45 min.", "VASP, vdW-DF2 single point with band energies (8 atoms, 1,372 k-points, bands at 150 k-points, spin-polarised): 7.2 min on 16 vCPUs (AMD EPYC).", "Together these used 34 vCPU-hours."]}}